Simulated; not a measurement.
{"film": "amorphous In–Ga oxide (In:Ga = 1:5)", "defect": "two H in an oxygen vacancy", "series": "Pairs of H in oxygen vacancies in amorphous In–Ga oxide (In:Ga = 1:5), from site to site", "method": "Plane-wave PAW DFT in our DFT code, at the one k-point (¼, ¼, ¼) and at the film's own fixed lattice. r²SCAN found the structures, with the middle of a smooth cutoff at 330 eV in the searches and then at 540 eV. HSE06, DD-PBE0 and HISS are single points at those structures, at 510 eV. DD-PBE0 has 1/ε∞ = 0.298 of exact exchange, by the film's calculated ε∞, and HISS is a double range-separated hybrid. An even number of electrons was relaxed without spin, and then tested for a lower magnetic state in r²SCAN, but in the hybrids only at saddles with a narrow gap. \"HSE06, relaxed\" is no single point, but has each structure converged again in HSE06. At each charge DFT relaxed starting structures about the site, and for a full shell that stayed there a learned potential proposed more. The lowest form at the site was taken, which needn't be the lowest in the cell. Where hops were searched, it then settled, step by step, into any lower minimum that it reaches with its electrons kept, either over less than 0.2 eV or, if that minimum is no hop away, by a way no higher than its lowest hop. Values are for the settled form unless they say otherwise. At charge 0 only forms with both H on metals were searched, and others may lie lower. At +2, which was searched less widely, the pair is H₂, or one H on metal with a hydroxyl near it. A formation energy has the Fermi level at the conduction edge, counts O from ½O₂ and H from ½H₂ at rest, and has Kumagai and Oba's correction for a charge's images. A level (q/q′) is the Fermi level at which those charges tie. Levels are counted from the same method's conduction edge in the perfect cell, with its atoms at rest, so a negative one is in the gap and a positive one in the band. That edge is at Γ, from a 2×2×2 mesh. Electrons that spread over more than a quarter of the atoms are the band's, and give no value. Atoms' shares and charges, lengths and harmonic wavenumbers are r²SCAN's. A free energy adds the ideal gas and three modes for each atom that comes or goes, and no other change in the film's vibrations or edges. To see whether the glass itself had relaxed, each full shell's form was undone, with any missing O put back in the best of up to 25 holes. A form one hop away wasn't, and may include such a gain. It's the end of one of the lowest few hops, and others may end lower. In, Ga and Zn count as bonded to O within 2.65, 2.35 and 2.5 Å, and to H within 2.45, 2.2 and 2.25. A bond to O is broken or made if it passes that by 0.15 Å on both sides. Coordinates are in Å from the O, the vacant site, the H or the middle of two H.", "film's_making": "The film is modelled by 8 cubic, periodic and stoichiometric cells of 180 atoms, with no surface and no hydrogen of their own. A learned potential cooled each from a melt, at 10 K/ps from 1,900 to 700 K, at no pressure. r²SCAN relaxed the cells to zero pressure, though a cube keeps a shear stress of about 1 GPa, and aged them: it put a vacancy (neutral, and +2) or a proton at each O, or a hydride beside each metal atom, relaxed, undid that and relaxed again, and kept any form that was over 0.04 eV lower with no O–O or metal–metal bond. A wider search can still find lower ones. A sputtered or ALD film isn't made so, and its structure may differ.", "known_errors": "At 34 sites r²SCAN's search was repeated with twice the effort and another seed. Of their 60 forms, 49 kept their energy within 0.05 eV. Seven came out lower, by up to 0.4 eV (about 30% of r²SCAN's gap), and four higher, by up to 0.75. Forms in five compositions were relaxed again in cells eight times as large, in r²SCAN at the lower cutoff and with no new search. Some bare vacancies then gave their electrons to the band, and fell by 0.4 to 1.5 eV (30% of r²SCAN's gap or more), so the small cell can hold forms that a film wouldn't. They were all three neutral ones whose filled level lay within 0.3 eV of the conduction edge, three of 13 from there to 0.7, and seven of nine at +1 within 0.6, but none of 13 deeper forms. With electrons kept at the defect, 39 levels moved by 0.05 eV (root mean square; 4% of that gap), and 81 formation energies by 0.06, but 20 others, in which more than five atoms move over 0.5 Å, by 0.18 (15%). At the same structures, 16 r²SCAN levels differed in VASP by 0.04 eV, and 40 formation energies by 0.07 (root mean squares; 3 and 5% of the gap). From each method's conduction edge, 29 levels lay on average 0.57 eV higher in r²SCAN than in the RPA with G₀W₀'s edge, and 0.40 higher in HSE06 (19 and 14% of G₀W₀'s gap). DD-PBE0's and HISS's differed from the RPA's by 2 and 5% of it (root mean squares), though their gaps are 17% wider.", "lab_check": "We found no measured thermodynamic level or formation energy of this defect in an amorphous film, so those and their trends with composition are unchecked. HSE06's gap of amorphous InGaZnO₄ is 21% under measured ones, and DD-PBE0's and HISS's are 8 to 9% over.", "cell": {"atoms": "In12 Ga60 O108", "side_Å": 12.94, "film's_density_g/cm³": 5.5}, "site": "cell 7, site 94 (Ga3), an O that was chosen at random, apart from its cell's others", "that_O_in_the_perfect_film": {"its_metals_(and_how_many_O_each_has)": "Ga at 1.83 Å (5 O), Ga at 1.95 Å (6 O), Ga at 1.95 Å (5 O)", "Bader_charge_e": -1.33, "electron's_potential_energy_over_the_mean_at_O_eV": 0.34, "atoms_within_3.5_Å_xyz": "O 0.00 0.00 0.00; Ga -1.00 -1.25 -0.90; Ga -0.69 1.71 0.65; Ga 1.80 0.36 0.67; O 0.95 1.68 1.73; O 0.21 2.72 -0.74; O 2.54 0.62 -1.09; O 0.08 -2.72 -0.84; O -1.87 0.76 2.01; O -2.35 1.59 -0.41; O -0.23 -0.92 -2.87; O 2.27 -1.00 1.91; O -2.04 -2.27 0.83; O -2.84 -1.21 -1.37"}, "cell's_gap_eV": {"r²SCAN": 2.04, "HSE06": 3.14, "DD-PBE0": 4.32, "HISS": 4.13, "HSE06, relaxed": 3.17}, "calculated_static_permittivity_in_the_correction": 11.8, "charges": [{"charge": "+2", "starting_structures": "31, of which 1 went to another place or bonding", "hydrogen_is": "one H on metal and a hydroxyl", "hydrogen": [{"nearest_O_Å": 2.555, "its_metals": "Ga at 1.58 Å (4 O)", "other_H_Å": 2.99, "Bader_charge_e": -0.44}, {"nearest_O_Å": 0.981, "next_O_Å": 1.75, "between_those_O_Å": 2.72, "nearest_O's_metals": "Ga at 2.00 Å (5 O), In at 2.17 Å (6 O), In at 2.43 Å (5 O)", "other_H_Å": 2.99, "Bader_charge_e": 0.6}], "from_the_chosen_site_Å": 1.65, "film's_change": {"furthest_move": "O by 0.46 Å", "bonds_broken": "1 Ga–O"}, "H's_wavenumbers_cm⁻¹": [3389, 1792, 1248, 771, 762, 641], "formation_energy_eV": {"r²SCAN": 3.59, "HSE06": 3.85, "DD-PBE0": 4.84, "HISS": 4.74, "HSE06, relaxed": 3.88}, "of_which_the_images'_correction_in_r²SCAN_eV": 0.44, "to_add_for_a_free_energy_eV": {"for its O, against 0.2 bar of O₂": {"100 °C": -0.39}, "for its H, against 0.05 bar of H₂": {"100 °C": 0.77}, "note": "Those two gases can't be in equilibrium together. In H₂, water sets a far lower potential for O, which wasn't calculated."}}, {"charge": "+1", "starting_structures": "2, of which 1 gave electrons to the conduction band", "hydrogen_is": "H₂", "hydrogen": [{"nearest_O_Å": 2.624, "its_metals": "Ga at 1.96 Å (4 O)", "other_H_Å": 0.884, "Bader_charge_e": -0.13}, {"nearest_O_Å": 2.567, "its_metals": "Ga at 1.84 Å (5 O)", "other_H_Å": 0.884, "Bader_charge_e": -0.14}], "trapped_electrons": {"of_the_highest_filled_level": "Ga with 5 O has 9% (and gains 0.17 e), Ga with 4 O has 8% (and gains 0.20 e)", "closest_of_those_metals": "Ga–Ga at 4.43 Å, against 3.59 in the perfect film"}, "from_the_chosen_site_Å": 0.27, "film's_change": {"furthest_move": "Ga by 0.66 Å", "move_over_0.5_Å": "1 Ga", "bonds_broken": "1 Ga–O", "bonds_made": "1 Ga–O"}, "trapped_electrons'_Kohn–Sham_level_eV": {"r²SCAN": -0.3, "HSE06": -0.8, "DD-PBE0": -1.81, "HISS": -1.34, "HSE06, relaxed": -0.99}, "formation_energy_eV": {"r²SCAN": 5.02, "HSE06": 5.23, "DD-PBE0": 5.78, "HISS": 5.86, "HSE06, relaxed": 5.27}, "of_which_the_images'_correction_in_r²SCAN_eV": 0.11}, {"charge": "0", "starting_structures": "39", "hydrogen_is": "two H on metals", "hydrogen": [{"nearest_O_Å": 2.456, "its_metals": "Ga at 1.66 Å (4 O), Ga at 2.07 Å (5 O)", "other_H_Å": 2.458, "Bader_charge_e": -0.48}, {"nearest_O_Å": 2.282, "its_metals": "Ga at 1.67 Å (4 O), Ga at 1.90 Å (4 O)", "other_H_Å": 2.458, "Bader_charge_e": -0.45}], "from_the_chosen_site_Å": 0.86, "film's_change": {"furthest_move": "Ga by 0.75 Å", "move_over_0.5_Å": "1 Ga", "bonds_broken": "1 Ga–O", "bonds_made": "1 Ga–O"}, "H's_wavenumbers_cm⁻¹": [1558, 1484, 1108, 868, 752, 649], "formation_energy_eV": {"r²SCAN": 4.22, "HSE06": 4.09, "DD-PBE0": 4.1, "HISS": 4.26, "HSE06, relaxed": 4.09}, "to_add_for_a_free_energy_eV": {"for its O, against 0.2 bar of O₂": {"100 °C": -0.39}, "for its H, against 0.05 bar of H₂": {"100 °C": 0.63, "250 °C": 0.87}, "note": "Those two gases can't be in equilibrium together. In H₂, water sets a far lower potential for O, which wasn't calculated."}}], "level_(+2/0)_from_the_conduction_edge_eV": {"r²SCAN": 0.32, "HSE06": 0.12, "DD-PBE0": -0.37, "HISS": -0.24, "HSE06, relaxed": 0.1}, "stable_charge_at_the_conduction_edge,_before_any_hop": {"r²SCAN": "+2", "HSE06": "+2", "DD-PBE0": "0", "HISS": "0", "HSE06, relaxed": "+2"}, "those_methods_agree_on_it": false, "formation_energy_of_this_site's_vacancy_with_no_H,_before_any_settling_elsewhere,_by_charge_eV": {"+2": {"r²SCAN": 4.06, "HSE06": 4.29, "DD-PBE0": 5.29, "HISS": 5.17, "HSE06, relaxed": 4.35}, "0": {"r²SCAN": 4.5, "HSE06": 4.29, "DD-PBE0": 4.37, "HISS": 4.67, "HSE06, relaxed": 4.29}}, "energy_of_filling_it_from_H₂,_for_each_H,_with_electrons_at_the_conduction_edge_eV": {"from charge 0 to 0": {"r²SCAN": -0.14, "HSE06": -0.1, "DD-PBE0": -0.14, "HISS": -0.2, "HSE06, relaxed": -0.1}, "from charge +2 to 0": {"r²SCAN": 0.08, "HSE06": -0.1, "DD-PBE0": -0.6, "HISS": -0.45, "HSE06, relaxed": -0.13}}, "notes": ["At charge +1, in r²SCAN, the highest filled level lies over the conduction edge or within 0.6 eV of it, so in a larger cell the band may take its electrons."], "note_on_the_runs": "A run of rough relaxations has up to four, with the time of all and the steps of the longest.", "run_times": ["rough r²SCAN relaxations of a search, in our DFT code, 22 runs (180 to 181 atoms): 90 to 2,615 s each on 4 vCPUs (AMD EPYC, Intel Xeon).", "relaxations with a learned potential, and not DFT, 2 runs (181 atoms): 4 s each on one shared H100.", "r²SCAN relaxation and single point, in our DFT code, 3 runs (181 atoms): 471 to 930 s each on 8 vCPUs (Intel Xeon).", "single points in HSE06, DD-PBE0, HISS, with the search for lower states, in our DFT code, 3 runs (181 atoms): 43 to 196 s each on one H100.", "HSE06 relaxation and single point, in our DFT code, 3 runs (181 atoms): 24 to 70 s each on one H100.", "r²SCAN force constants by finite differences, in our DFT code, 3 runs (180 to 181 atoms): 279 to 807 s each on 8 vCPUs (AMD EPYC, Intel Xeon).", "the molecule O₂ in each method, in our DFT code (2 atoms): 52 s on one H200.", "the molecule H₂ in each method, in our DFT code (2 atoms): 52 s on one H200.", "rough r²SCAN relaxations of a search, in our DFT code (180 atoms): 9 s on one H200.", "r²SCAN relaxation and single point, in our DFT code (180 atoms): 15 s on one H200.", "single points in HSE06, DD-PBE0, HISS, with the search for lower states, in our DFT code (180 atoms): 36 s on one H200.", "HSE06 relaxation and single point, in our DFT code (180 atoms): 20 s on one H200.", "single points in r²SCAN, HSE06, DD-PBE0, HISS, with the search for lower states, in our DFT code (180 atoms): 120 s on one H200.", "single points in HSE06, with the search for lower states, in our DFT code (180 atoms): 35 s on one H200."]}